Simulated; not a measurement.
{"formula": "Nb2NiSe2S4", "space_group": "C2/m", "property": "Seebeck coefficient against doping and temperature", "of": {"carriers": "holes"}, "method": {"name": "Boltzmann equation at a constant relaxation time, on r²SCAN's bands with spin–orbit coupling and without rVV10", "program": "The DFT code and BoltzTraP2 26.3.1", "known_error": "In our tests on six undoped semimetals at 300 K, it had the wrong sign in four, and missed the measured coefficients by 9 to 177 μV/K. In later tests with the DFT code on ScAs and WSi₂, whose bands overlap by over 1 eV, it had the right signs, and missed their small coefficients by up to 7 μV/K. Our only test on a doped crystal whose bands overlap by over 0.1 eV in r²SCAN was Cu₃SbSe₄, which is really a semiconductor, and there it missed measured coefficients by up to 340 μV/K. Our checks add no k-points between the lines that a note describes, so a value can occasionally be off by several times what they show, above all where many bands cross near an edge, as in a supercell."}, "notes": ["Each mass is that of one parabolic band with as many holes and the same conductivity or Seebeck coefficient. Those are of the holes alone, and count the undoped crystal's own among them. The Seebeck mass is null where no such band was found.", "While one sign of carrier conducts, the coefficient depends on how the relaxation time changes with energy, and not on its length. The second set of values has scattering in proportion to the density of states, which in doped crystals missed measurements by more, nearly always falling short, and sometimes had the wrong sign. Among undoped semimetals it had the measured sign in CoSi, NbP, NbAs, TaAs and ScAs, but on r²SCAN's bands not in Fe₂VAl.", "Doping only moves the Fermi level in the static crystal's bands, which is crude at 10²¹ per cm³. Phonon drag and polarons are left out, and whether the crystal can be so doped or so heated isn't calculated."], "caution": "Some of these results are doubtful; see the notes after them.", "values": {"net_doping_per_cm3": [1e+18, 1e+19, 1e+20, 1e+21], "seebeck_coefficient_microvolt_per_K": {"300 K": [-5, -5, -6, -22], "600 K": [-12, -13, -14, -27], "900 K": [-17, -17, -18, -25]}, "seebeck_coefficient_with_scattering_by_density_of_states_microvolt_per_K": {"300 K": [-17, -17, -19, -19], "600 K": [-23, -23, -24, -16], "900 K": [-19, -19, -20, -13]}, "seebeck_coefficient_by_axis_microvolt_per_K": {"best conducting": {"300 K": [-5, -5, -6, -22], "600 K": [-12, -12, -14, -28], "900 K": [-16, -16, -18, -27]}, "second": {"300 K": [-5, -5, -5, -23], "600 K": [-15, -15, -16, -20], "900 K": [-19, -19, -18, -10]}, "third": {"300 K": [7, 8, 10, -4], "600 K": [-12, -12, -9, 4], "900 K": [-29, -29, -26, 4]}}, "conductivity_over_relaxation_time_1e18_per_ohm_m_s": {"300 K": [95, 94, 94, 78], "600 K": [91, 91, 90, 77], "900 K": [89, 88, 88, 77]}, "conductivity_over_relaxation_time_by_axis_1e18_per_ohm_m_s": {"best conducting": {"300 K": [250, 250, 250, 210], "600 K": [240, 240, 240, 200], "900 K": [230, 230, 230, 200]}, "second": {"300 K": [33, 33, 32, 27], "600 K": [32, 32, 32, 27], "900 K": [32, 32, 32, 29]}, "third": {"300 K": [1.6, 1.6, 1.7, 1.9], "600 K": [1.8, 1.8, 1.8, 1.8], "900 K": [2.0, 2.0, 2.0, 1.9]}}, "undoped_seebeck_coefficient_microvolt_per_K": {"300 K": -5, "600 K": -12, "900 K": -17}, "undoped_seebeck_coefficient_with_scattering_by_density_of_states_microvolt_per_K": {"300 K": -17, "600 K": -23, "900 K": -19}, "undoped_seebeck_coefficient_by_axis_microvolt_per_K": {"best conducting": {"300 K": -5, "600 K": -12, "900 K": -16}, "second": {"300 K": -5, "600 K": -15, "900 K": -19}, "third": {"300 K": 7, "600 K": -12, "900 K": -29}}, "undoped_conductivity_over_relaxation_time_1e18_per_ohm_m_s": {"300 K": 95, "600 K": 91, "900 K": 89}, "undoped_conductivity_over_relaxation_time_by_axis_1e18_per_ohm_m_s": {"best conducting": {"300 K": 250, "600 K": 240, "900 K": 230}, "second": {"300 K": 33, "600 K": 32, "900 K": 32}, "third": {"300 K": 1.6, "600 K": 1.8, "900 K": 2.0}}, "undoped_carriers_of_each_sign_per_cm3": {"300 K": 1.1e+21, "600 K": 1.1e+21, "900 K": 1.1e+21}, "fermi_level_below_the_valence_band_top_eV": {"300 K": [0.47, 0.47, 0.48, 0.57], "600 K": [0.46, 0.46, 0.47, 0.57], "900 K": [0.46, 0.46, 0.47, 0.58]}, "conductivity_mass_in_electron_masses": {"300 K": [0.55, 0.55, 0.56, 0.72], "600 K": [0.58, 0.58, 0.59, 0.75], "900 K": [0.61, 0.62, 0.63, 0.79]}, "seebeck_mass_in_electron_masses": {"300 K": [0.33, 0.32, 0.28, null], "600 K": [0.3, 0.3, 0.28, 0.11], "900 K": [0.32, 0.32, 0.31, 0.23]}, "overlap_of_these_bands_eV": 0.67}, "structure": {"cell": {"a": 12.18, "b": 3.317, "c": 9.865, "beta": 116.62}, "sites": [["Ni", "2a", 0, 0, 0], ["Nb", "4i", 0.3204, 0, 0.7107], ["Se", "4i", 0.0024, 0, 0.7663], ["S", "4i", 0.1997, 0, 0.116], ["S", "4i", 0.335, 0, 0.4555]], "relaxed_in": "r²SCAN+rVV10", "starting_structure": "a calculated one from the Open Quantum Materials Database"}, "ground_state": {"method": "r²SCAN+rVV10", "program": "dft", "energy_above_hull_meV_per_atom": 30, "magnetic_order": "none"}, "notes_on_the_results": {"notes": ["The undoped crystal's own electrons and holes change the coefficient by 10 μV/K or more up to 10²¹ per cm³ at 300 K, up to 10²¹ at 600 K and up to 10²¹ at 900 K, and the second set's often at heavier doping and lower temperature too. Those values, of which some even have their sign reversed, hang on the overlap, and on giving electrons and holes the same relaxation time. r²SCAN can close a real gap. HSE06 gives these bands no gap.", "The bands have an overlap of 0.67 eV, against an overlap of 0.70 eV without spin–orbit coupling. A narrow gap or an overlap can change much with the method, and these results with it.", "Within 0.3 eV of their top, the valence bands have maxima at a point near k = (0.35, 0, 0.36) (2 valleys). Here k is in the reciprocal axes of the conventional cell. Valleys with a barrier of under 15 meV between them count as one. Where two bands cross, the interpolation can make the crossing look like a valley.", "The sums count the calculated bands' states within 1.2 eV of the band edges, with BoltzTraP2's limit on the Fermi function's argument (fd._FD_XMAX) set to 60. For the second set, our script finds the mean squared velocity at each energy in bins of 0.005 meV, on up to eight randomly shifted k-meshes.", "BoltzTraP2 interpolated the bands from 1,212 k-points that symmetry leaves distinct, and misses further points in and around the overlap by about 3 meV. The crystal's lattice planes lie up to 8.8 Å apart, so each k-point near a band edge was put on a line of 12 across the zone, at right angles to those planes. As a check, the sums were repeated with lines of half as many, and with a Fourier series that is smoother from one line to the next, and on a coarser mesh of the interpolated bands, each time with other random shifts. That changes the given tables of Seebeck coefficients and conductivities by 4% or less, with a coefficient's size taken as at least 86 μV/K and at most 500.", "If the real crystal has a gap, even HSE06 may leave it too narrow or closed, since the structure was relaxed without one, which can move the bonds that set it.", "The undoped values hang on the overlap, and the coefficient above all on the assumption that electrons and holes have the same relaxation time.", "The values without an axis are for grains of all orientations side by side. In so low a symmetry the axes are the conductivity's principal ones, which are found anew at each doping and temperature. It can conduct under 5% as well along the third as it does at best, so the coefficient there is of little use, and a few carriers of the other sign can set it.", "No doping that was calculated gives the coefficient the carriers' own sign, so they have no power factor."]}, "run_times": {"this_property": ["r²SCAN single point (9 atoms, 54 k-points): 13 s on 4 vCPUs (Intel Xeon).", "r²SCAN single point (9 atoms, 480 k-points): 11 s on 16 vCPUs (AMD EPYC).", "r²SCAN single point with band energies, 3 runs (9 atoms, 288 k-points): from 7 s (bands at 83 k-points) to 24 s (bands at 1,216 k-points) on 16 vCPUs (AMD EPYC), summing to 43 s.", "r²SCAN single point with band energies (9 atoms, 288 k-points, bands at 30 k-points): 29 s on 4 vCPUs (Intel Xeon).", "r²SCAN+SOC single point with band energies, 4 runs (9 atoms, 400 k-points): from 21 s (bands at 5 k-points) to 64 s (bands at 289 k-points) on 16 vCPUs (AMD EPYC), summing to 2.8 min.", "r²SCAN+SOC single point with band energies, 3 runs (9 atoms, 400 k-points): from 86 s to 3.7 min (both of those: bands at 212 k-points) on 16 vCPUs (Intel Xeon), summing to 7.0 min.", "BoltzTraP2, band interpolation and Boltzmann transport, 4 runs (9 atoms, 9 bands): from 33 s to 96 s (both of those: 1,212 irreducible k-points) on 4 vCPUs (AMD EPYC), summing to 4.5 min.", "BoltzTraP2, band interpolation and search for valleys (9 atoms, 9 bands, 581 irreducible k-points): 25 s on 4 vCPUs (Intel Xeon).", "Together these used 3.2 vCPU-hours."]}}